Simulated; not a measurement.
{"molecule": "InMe(NEtMe)", "what": "The cross section and rate for the ionisation of (ethylmethylamido)(methyl)indium by electrons, with its polarisability, in the gas", "formula": "C4H11InN", "ligands": {"Me": "methyl", "NEtMe": "ethylmethylamido"}, "about": "Each species is calculated as one molecule in vacuum, in its lowest form found. Molecules are chosen to fill series, and some have never been made.", "series": ["The ions of MMe(NEtMe), in the gas", "The ions of In(NEtMe)X, in the gas", "The ions of InMeX, in the gas", "The ions of InMe₂₋ₙ(NEtMe)ₙ, in the gas"], "method": {"structure": "The lowest form found of the neutral, a doublet, from starts that the learned potential OrbMol-v2 proposed. It was relaxed in ωB97X-D3(BJ), in PySCF.", "cross_section": "The binary-encounter-Bethe (BEB) model of Kim and Rudd (Phys. Rev. A 50, 3954), a formula with no fitted constant, on the binding and kinetic energies of Hartree–Fock orbitals from PySCF 2.15.1. Those are in def2-TZVP. The level with the largest share (99%) of the orbital that ωB97X-D3(BJ)'s ion lacks is moved to ωB97M-V's vertical ionisation energy, as is any that lies above that, and the others keep Hartree–Fock's energies, which are often too deep. The rates depend strongly on those levels, so they're rougher than the peak. It's the total over all the ions that a collision gives, but leaves out excitation followed by autoionisation. Orbitals of like energies are listed together. Atoms beyond Ne have that basis uncontracted, and SBKJC core potentials, after Huo and Kim (Chem. Phys. Lett. 319, 576). Ionisation from those cores is left out.", "on_G₀W₀'s_levels": "The same sum, on ωB97X-D3(BJ)'s orbitals in that basis, with their binding energies from PySCF's G₀W₀ (density-fitted, by analytic continuation), and with no level moved. Each estimates a band of the photoelectron spectrum, without spin–orbit coupling, though beyond about 20 eV a real band often breaks up into satellites. Levels that DFT puts deeper than 40 eV only keep DFT's energies, and are marked so. A level's make-up is Löwdin's, in the free atoms' orbitals. Each spin has levels of its own, which only roughly stand for the ion's multiplets.", "dipole_and_polarisability": "ωB97M-V without its VV10 term, in PySCF, with all electrons in x2c-TZVPPall and diffuse functions. The polarisability is the electronic part alone, from the dipole in small static fields."}, "checks_against_measurements": ["On 13 measured peak cross sections of main-group molecules (etchants, CO2 and halides of Si, Ga, Ge and Sn), BEB on Hartree–Fock's levels is off by a mean of 1.54 Å² (20.6%), and it misses the limits that were set beforehand (20% in values, 50% in their differences, and 85% of those with the right sign). Its mean signed error is -9.8%, and its largest is 3.71 Å². Its differences between related molecules are 38% off, and 10 of the 11 that are clearly not zero have the right sign. On those 13, BEB on G₀W₀'s levels is off by 22.7%, and misses the limits too. On 7 more (alcohols, oxides of nitrogen and C2H2), which are too few to judge, the two are off by 12.5% and 20.6%, or 16.1% and 19.5% with a rough value for SiMe4.", "The rates, and the cross sections away from the peak, aren't checked.", "On 240 measured photoelectron bands up to 20 eV, of 50 small closed-shell molecules with no metal (matched in order), G₀W₀ is off by a mean of 0.24 eV (1.6%) and at most 1.0 eV, which passes the limit of 3% that was set beforehand. On 58 measured first bands of closed shells, many with heavy atoms, G₀W₀ is off by a mean of 0.15 eV (1.3%) and at most 0.5 eV, which passes the limit of 3% that was set beforehand. Radicals' aren't checked.", "On 16 measured polarisabilities (of hydrides, halides, three metallocenes and OsO4), ωB97M-V is off by a mean of 0.31 Å³ (3.6%), which passes the limit of 6% that was set beforehand, as do its trends. It had no case like this one, so this counts as unchecked."], "vertical_ionisation_energy_eV": {"ωB97M-V": 7.1, "PBE0-D3(BJ)": 7.05, "r²SCAN-D4": 7.09, "B2GP-PLYP-D3(BJ)": 7.02, "CCSD(T)": 7.05}, "Hartree–Fock_orbitals_[binding_eV,kinetic_eV,electrons]": [[7.6, 23.5, 1, "moved to the ionisation energy"], [8.7, 39.7, 2], [10.0, 33.1, 1], [11.1, 37.3, 1], [12.6, 32.5, 1], [13.1, 37.6, 2], [13.2, 28.4, 3], [14.0, 30.9, 2], [14.7, 26.0, 4], [15.1, 26.3, 2], [16.3, 30.5, 4], [16.9, 24.6, 2], [21.3, 38.6, 2], [23.7, 39.1, 2], [24.5, 40.7, 2], [26.9, 61.9, 2], [27.4, 120.2, 7], [27.6, 92.5, 1], [27.7, 104.0, 2], [31.8, 47.4, 2], [96.8, 89.6, 6], [144.1, 59.7, 2], [305.4, 436.0, 8], [422.1, 601.9, 2]], "BEB_cross_section_Å²": {"8 eV": 0.165, "10 eV": 0.744, "12 eV": 1.55, "15 eV": 3.12, "20 eV": 6.88, "30 eV": 12.2, "50 eV": 16.8, "70 eV": 17.8, "100 eV": 17.3, "200 eV": 13.9, "500 eV": 8.27, "1000 eV": 5.06}, "its_peak": {"eV": 74, "Å²": 17.8}, "BEB_rate_coefficient_for_Maxwellian_electrons_m³_per_s": {"kT = 2 eV": {"value": 9.1e-16, "with_the_methods'_highest_and_lowest_ionisation_energies": [9.1e-16, 9.4e-16]}, "kT = 3 eV": {"value": 5.2e-15, "with_the_methods'_highest_and_lowest_ionisation_energies": [5.2e-15, 5.3e-15]}, "kT = 5 eV": {"value": 2.7e-14, "with_the_methods'_highest_and_lowest_ionisation_energies": [2.7e-14, 2.8e-14]}, "kT = 10 eV": {"value": 1.3e-13, "with_the_methods'_highest_and_lowest_ionisation_energies": [1.3e-13, 1.3e-13]}}, "on_G₀W₀'s_levels": {"G₀W₀_levels_[binding_eV,kinetic_eV,electrons,make-up]": [[7.3, 26.6, 1, "34% In 5p, 30% In 5s"], [7.8, 40.4, 2, "70% N 2p"], [9.6, 37.2, 1, "46% C 2p, 23% N 2p"], [10.2, 39.6, 1, "46% C 2p, 27% N 2p"], [12.1, 34.1, 2, "51% C 2p"], [12.3, 38.3, 1, "65% C 2p, 20% H 1s"], [12.5, 28.8, 3, "49% C 2p, 35% H 1s"], [13.2, 31.7, 2, "52% C 2p, 36% H 1s"], [13.8, 26.7, 4, "58% C 2p, 37% H 1s"], [14.2, 26.8, 2, "58% C 2p, 33% H 1s"], [15.1, 31.5, 4, "52% C 2p, 20% N 2p"], [15.6, 25.0, 2, "59% C 2p, 26% H 1s"], [19.0, 40.1, 1, "28% C 2p, 28% H 1s"], [19.0, 40.2, 1, "28% H 1s, 28% C 2p"], [21.0, 40.9, 2, "39% C 2s, 32% H 1s"], [21.5, 46.8, 2, "43% C 2s, 35% H 1s"], [23.7, 107.8, 5, "84% In 4d"], [23.8, 121.0, 4, "100% In 4d"], [23.9, 53.5, 1, "42% C 2s, 21% H 1s"], [24.0, 59.2, 1, "38% C 2s, 28% In 4d"], [24.0, 103.3, 1, "81% In 4d"], [26.9, 47.7, 2, "40% N 2s, 29% C 2s"], [84.5, 89.9, 6, "100% In 4p", "DFT's"], [127.6, 60.5, 2, "99% In 4s", "DFT's"], [279.5, 435.5, 8, "99% C 1s", "DFT's"], [391.2, 601.4, 2, "100% N 1s", "DFT's"]], "BEB_cross_section_Å²": {"8 eV": 0.163, "10 eV": 0.938, "12 eV": 1.84, "15 eV": 3.94, "20 eV": 8.27, "30 eV": 14.3, "50 eV": 19.2, "70 eV": 20.1, "100 eV": 19.5, "200 eV": 15.5, "500 eV": 9.17, "1000 eV": 5.59}, "its_peak": {"eV": 72, "Å²": 20.1}, "BEB_rate_coefficient_for_Maxwellian_electrons_m³_per_s": {"kT = 2 eV": 1.1e-15, "kT = 3 eV": 6.4e-15, "kT = 5 eV": 3.3e-14, "kT = 10 eV": 1.5e-13}, "agreement": "Its first level, at 7.27 eV, is 2% above ωB97M-V's vertical ionisation energy without its spin–orbit shift. Its peak is 13% above that on Hartree–Fock's levels, and its rate at kT = 3 eV is 22% above theirs."}, "in_ωB97M-V": {"dipole_moment_D": 0.29, "mean_polarisability_Å³": 16.3}, "atoms_in_ωB97X-D3(BJ)_Å": "In 0.000 0.000 0.000; C 2.020 0.331 0.776; H 2.602 -0.596 0.650; H 2.521 1.153 0.246; H 1.955 0.572 1.849; C -2.996 -1.317 -0.428; C -2.280 -2.052 0.695; N -0.952 -1.541 0.957; C -0.289 -2.256 2.029; H -2.434 -1.393 -1.374; H -3.999 -1.738 -0.598; H -3.115 -0.247 -0.189; H -2.899 -1.995 1.616; H -2.227 -3.133 0.441; H 0.719 -1.849 2.213; H -0.851 -2.189 2.983; H -0.172 -3.335 1.799", "run_times": ["ωB97X-D3(BJ) relaxations of a neutral species, with its vibrations, and its single points in four functionals and with spin–orbit coupling, and its ions at that structure, its Hartree–Fock orbitals and its dipole in small fields, in PySCF (17 atoms): 1,062 s on 8 vCPUs (AMD EPYC).", "ωB97X-D3(BJ) single points of a neutral and its cation, with the neutral's Hartree–Fock orbitals and G0W0 levels, in PySCF (17 atoms): 111 s on 8 vCPUs (AMD EPYC)."]}